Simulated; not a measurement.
{"formula": "ScFeGe", "space_group": "P-62m", "property": "Raman spectrum", "method": {"name": "harmonic modes at Γ, from force constants by displacements in r²SCAN", "program": "The DFT code, with our own scripts for the modes and their symmetries", "known_error": "In our tests on 8 metals, half of 23 measured Raman lines were met within 2.1%, but three were 13 to 15% off."}, "notes": ["Only a few kinds of bond are examined in naming a mode's motion, so it may also stretch others.", "The lines' areas aren't calculated.", "The magnetic order has less symmetry than the atoms, and the modes are averaged over its domains, so any splitting that it causes is left out.", "Scattering by magnons is left out.", "The k-points can move a metal's low modes far: in our tests a denser mesh raised one by half in one metal, and made a large imaginary one real in another.", "The remaining notes are on the crystal's structure and ground state.", "r²SCAN puts the magnetic metals Cr, Fe and Co too low in energy beside many of their compounds, so one that has been made can seem unstable, most of all where that element is among its competing phases.", "r²SCAN can give a metal moments that are too large, or that the real one lacks, and can choose the wrong order."], "caution": "Some of these results are doubtful; see the notes after them.", "structure": {"cell": {"a": 6.511, "c": 4.009}, "sites": [["Sc", "3f", 0.4222, 0, 0], ["Fe", "3g", 0.7787, 0, 0.5], ["Ge", "1a", 0, 0, 0], ["Ge", "2d", "1/3", "2/3", 0.5]], "relaxed_in": "r²SCAN", "starting_structure": "a calculated one from the Materials Project"}, "values": {"lines_allowed_by_symmetry": 10, "strongest_line_cm-1": null, "strongest_line_percent_of_area": null, "strongest_line_efficiency_1e-9_per_cm_per_sr": null, "total_efficiency_1e-9_per_cm_per_sr": null, "lines": [{"frequency_cm-1": 123, "symmetry": "E′", "kinetic_energy_and_motion": "Ge 70%, Sc 28%"}, {"frequency_cm-1": 161, "symmetry": "E′", "kinetic_energy_and_motion": "Ge 51%, Fe 45%"}, {"frequency_cm-1": 176, "symmetry": "E″", "kinetic_energy_and_motion": "Fe 99%; stretches Fe–Ge"}, {"frequency_cm-1": 191, "symmetry": "E′", "kinetic_energy_and_motion": "Fe 46%, Ge 39%, Sc 15%; stretches Fe–Ge"}, {"frequency_cm-1": 191, "symmetry": "A1′", "kinetic_energy_and_motion": "Sc 99%"}, {"frequency_cm-1": 197, "symmetry": "E″", "kinetic_energy_and_motion": "Sc 99%"}, {"frequency_cm-1": 223, "symmetry": "E′", "kinetic_energy_and_motion": "Fe 36%, Sc 36%, Ge 29%; stretches Fe–Ge"}, {"frequency_cm-1": 239, "symmetry": "E′", "kinetic_energy_and_motion": "Ge 40%, Fe 35%, Sc 25%; stretches Fe–Ge"}, {"frequency_cm-1": 257, "symmetry": "E′", "kinetic_energy_and_motion": "Sc 67%, Ge 29%"}, {"frequency_cm-1": 260, "symmetry": "A1′", "kinetic_energy_and_motion": "Fe 99%; stretches Fe–Ge"}], "optical_modes_by_where_symmetry_allows_them": {"Raman": "2A1′ + 2E″", "infrared": "3A2″", "Raman and infrared": "6E′", "neither Raman nor infrared": "A1″ + 2A2′"}}, "ground_state": {"method": "r²SCAN", "program": "dft", "energy_above_hull_meV_per_atom": 23, "magnetic_order": "antiferromagnetic"}, "notes_on_the_results": {"notes": ["In r²SCAN the crystal has no gap, so any laser would be in resonance.", "A separate calculation of its harmonic spectrum, by frozen waves, found no imaginary mode at its own wavevectors.", "The remaining notes are on the crystal's structure and ground state.", "Learned potentials relaxed some other structures of this formula and put them higher, and DFT didn't calculate them, so one may still be lower.", "In its magnetic order, a distortion shifts atoms by up to 0.01 Å, which is averaged out in the structure that is given."]}, "run_times": {"this_property": ["r²SCAN finite-difference Γ-point phonons with their ground state (18 atoms, 360 k-points, spin-polarised): 1.7 h on 16 vCPUs (AMD EPYC)."]}}